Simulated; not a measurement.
{"formula": "LaBr3", "space_group": "P6_3/m", "property": "the gap in a hybrid whose exact exchange follows the crystal's screening at every distance", "method": {"name": "a range-separated dielectric-dependent hybrid, starting from the crystal as relaxed in r²SCAN+rVV10", "program": "dft", "run_in": "DD-RSH-CAM with spin–orbit coupling", "in_general": "DD-RSH-CAM (Chen et al., 2018, Phys. Rev. Materials 2, 073803) has full exact exchange at short range, and at long range a share 1/ε∞, by r²SCAN. Elements beyond Ni bring spin–orbit coupling, except beside some lanthanides. Zero-point motion is omitted. On 37 semiconductors without O or Cu, at measured cells, its mean error was 0.16 eV, and plain HSE06's 0.22. Many oxides' gaps are 0.5 to 1 eV too wide. The DFT code gives the permittivity, the screening and the levels. Our own scripts fit the range, and find the band edges, taking levels between the k-mesh's points from a like hybrid of shorter range."}, "values": {"band_gap_by_DD-RSH-CAM_in_eV": 5.44, "excess_of_the_least_direct_gap_over_the_band_gap_by_DD-RSH-CAM_in_eV": 0, "electronic_permittivity_by_r²SCAN": 4.2, "inverse_range_of_the_screening_in_Å⁻¹": 1.23}, "structure": {"cell": {"a": 7.964, "c": 4.509}, "sites": [["La", "2c", "1/3", "2/3", 0.25], ["Br", "6h", 0.3841, 0.086, 0.25]], "relaxed_in": "r²SCAN+rVV10", "starting_structure": "a measured one from the Crystallography Open Database"}, "notes_on_the_results": {"notes": ["The DFT code calculated the crystal as relaxed in r²SCAN+rVV10, with no atom moved, and made its orbitals self-consistent in the dielectric-dependent hybrid DD-RSH-CAM. Here its share of exact exchange falls from 100% at short range to 23.8% at long range, and the rest is PBE's. The share is half way down when two electrons are 0.39 Å apart.", "The share at long range is the inverse of the electronic permittivity, which by perturbation theory in r²SCAN is 4.20, the mean of the principal values 4.08, 4.08 and 4.45.", "The inverse range, μ = 1.23 Å⁻¹, is fitted to the screening, as calculated at 1022 wavevectors in the random-phase approximation on r²SCAN's bands.", "Band gap in DD-RSH-CAM, with spin–orbit coupling: 5.44 eV, direct, at Γ. Without the coupling the band gap is 5.64 eV."]}, "run_times": {"this_calculation": ["r²SCAN DFPT permittivity and Born charges with their ground state (8 atoms, 45 k-points, 45-point k-mesh for the density and further k-points of its own for the field's response): 24 s on 4 vCPUs (Intel Xeon Platinum 8488C).", "RPA@r²SCAN dielectric matrix at one q-point with its ground state (8 atoms, 2 k-points, 1,033 empty bands, 150 eV screening cutoff): 10 s on 16 vCPUs (AMD EPYC).", "DD-RSH-CAM single point (8 atoms, 36 k-points): 22 s on 16 vCPUs (AMD EPYC).", "DD-RSH-CAM's screened stand-in single point with band energies (8 atoms, 36 k-points, bands at 3 k-points): 23 s on 16 vCPUs (AMD EPYC).", "r²SCAN+SOC single point with band energies (8 atoms, 45 k-points, with a search for the band edges over many further k-points): 6 s on 16 vCPUs (AMD EPYC).", "DD-RSH-CAM+SOC single point (8 atoms, 36 k-points): 5.0 min on 16 vCPUs (AMD EPYC).", "DD-RSH-CAM's screened stand-in+SOC single point with band energies (8 atoms, 36 k-points, bands at 1 k-point): 3.3 min on 16 vCPUs (AMD EPYC).", "Together these used 2.5 vCPU-hours."]}}